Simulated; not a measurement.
{"formula": "Cs4ScNp3S8", "space_group": "R-3m", "property": "Mössbauer parameters", "of": {"nucleus": "237Np"}, "method": {"name": "r²SCAN+rVV10", "program": "dft", "known_error": "In our tests its isomer shifts missed 6 measured ones by 6 mm/s on average, of a range of 92."}, "notes": ["The parameters are for atoms at rest. They are calculated with harder PAW data than usual. Velocities are for the γ ray of 59.54 keV. The coupling is eQVzz, for the ground level's tabulated quadrupole moment Q of +3886 mb (Stone, IAEA, INDC(NDS)-0833, 2021).", "The isomer shift is against NpAl₂, from the density at the nucleus by a straight line that is fitted to the measured shifts of 6 sites. So few sites, of which only one is in a metal, make the known error itself unsure. The one of Np(VI) was missed by 16 mm/s when it was left out of the fit. We haven't compared this nucleus's calculated couplings with measured ones.", "Spin–orbit coupling is left out, which can move the gradients at and beside Np. In our tests it moved some heavy elements' by next to nothing, and Bi's in Bi₂Se₃ by over half.", "The gradients are those of the magnetic state, whose order, uneven filling of the orbitals or slight distortion can give a site a gradient or an asymmetry that the structure's symmetry forbids.", "The remaining notes are on the crystal's structure and ground state.", "A partly filled 5f shell has several states in r²SCAN, and a calculation can end in one that is up to 0.1 eV per atom above the lowest, with another gap and another ranking of the magnetic orders.", "The ground state's moments on neptunium are the spins alone, without the orbital moments that spin–orbit coupling brings. The real moments on neptunium, and their order, may be quite different, or they may vanish.", "r²SCAN puts the filled 5f levels of neptunium too high and the empty ones too low, so the real gap may be much wider than r²SCAN's.", "With spin–orbit coupling a gap in r²SCAN+rVV10 is usually too narrow, so it needn't be nearer the real one than the gap without.", "r²SCAN+rVV10 can choose the wrong magnetic order, or give one to a crystal that really has none."], "caution": "The crystal's structure or ground state is in some doubt; see the notes after the results.", "values": {"sites": {"Np": {"isomer_shift_mm_per_s": 21, "quadrupole_coupling_mm_per_s": null}}}, "structure": {"cell": {"a": 8.208, "c": 23.984}, "sites": [["Cs", "3a", 0, 0, 0], ["Cs", "9e", 0.5, 0, 0], ["Sc", "3b", 0, 0, 0.5], ["Np", "9d", 0.5, 0, 0.5], ["S", "6c", 0, 0, 0.229], ["S", "18h", 0.1583, 0.8417, 0.5601]], "relaxed_in": "r²SCAN+rVV10", "starting_structure": "a calculated one from the Alexandria database"}, "ground_state": {"method": "r²SCAN+rVV10", "program": "dft", "energy_above_hull_meV_per_atom": 13, "magnetic_order": "ferromagnetic", "kind_of_order_is_decided_in_this_method": false}, "notes_on_the_results": {"notes": ["At Np the calculation gives a quadrupole coupling eQVzz of +41.33 mm/s, from Vzz = +21.1 at 71° to its shortest bond (to S) and η = 0.20, with Vzz in 10²¹ V/m².", "No quadrupole coupling is given as a value, since the f shell may be partly filled, and this calculation can't be relied on for which of its orbitals are filled.", "No hyperfine field is given, since at Np it usually comes mostly from the 5f electrons' orbital moment, which needs spin–orbit coupling.", "The remaining notes are on the crystal's structure and ground state.", "The magnetic order is undecided, since the lowest states are too close to rank with confidence.", "The gap depends on the order: in r²SCAN+rVV10 and on the same k-points, another state, with opposed spins and no net moment, has a gap that is 0.12 eV wider."]}, "run_times": {"this_property": ["r²SCAN+rVV10 single point with electric field gradients (16 atoms, 98 k-points, spin-polarised, 800 eV cutoff): 6.2 min on 16 vCPUs (Intel Xeon)."]}}